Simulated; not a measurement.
{"formula": "AgIn3Te4", "space_group": "P-4m2", "property": "electric field gradients and quadrupole couplings", "method": {"name": "r²SCAN+rVV10", "program": "dft", "known_error": "In our tests on 74 crystals, 83 quadrupole couplings of various elements lay typically 10% from the measured ones, and within 25% four times in five, though small ones can be far off."}, "notes": ["The gradients are for atoms at rest. Vzz is the tensor's principal value of largest size. A coupling is the size of eQVzz/h, for the isotope's tabulated quadrupole moment Q (Stone, IAEA, INDC(NDS)-0833, 2021). A site's number counts its element's sites in the structure's order.", "Spin–orbit coupling is left out, which can move the gradients at and beside In and Te. In our tests it moved some heavy elements' by next to nothing, and Bi's in Bi₂Se₃ by over half.", "The remaining notes are on the crystal's structure and ground state.", "r²SCAN+rVV10 puts Cu's and Ag's filled d levels too high, so such a compound's gap is typically 0.6 to 1.1 eV too narrow, and can close.", "With spin–orbit coupling a gap in r²SCAN+rVV10 is usually too narrow, so it needn't be nearer the real one than the gap without."], "values": {"sites": {"Ag": {"Vzz_1e21_V_per_m2": -2.54, "asymmetry": 0.0}, "In1": {"Vzz_1e21_V_per_m2": -7.4, "asymmetry": 0.0, "Vzz_axis": "along c", "isotope": "115In", "quadrupole_coupling_size_MHz": 138, "highest_NQR_line_MHz": 23.0}, "In2": {"Vzz_1e21_V_per_m2": -0.76, "asymmetry": 0.18, "Vzz_axis": "at right angles to c", "isotope": "115In", "quadrupole_coupling_size_MHz": 14.2, "highest_NQR_line_MHz": 2.35}, "Te1": {"Vzz_1e21_V_per_m2": -29.9, "asymmetry": 0.5}, "Te2": {"Vzz_1e21_V_per_m2": -40.1, "asymmetry": 0.25}}}, "structure": {"cell": {"a": 4.473, "c": 14.906}, "sites": [["Ag", "1a", 0, 0, 0], ["In", "1d", 0, 0, 0.5], ["In", "2f", 0.5, 0.5, 0.2228], ["Te", "2g", 0, 0.5, 0.1083], ["Te", "2g", 0, 0.5, 0.6628]], "relaxed_in": "r²SCAN+rVV10", "starting_structure": "a calculated one from the Alexandria database"}, "ground_state": {"method": "r²SCAN+rVV10", "program": "dft", "energy_above_hull_meV_per_atom": 134, "magnetic_order": "none"}, "notes_on_the_results": {"notes": ["By Löwdin's projections, In1's p orbital along the axis of Vzz holds 0.46 electrons, and the two across it 0.31 each on average; In2's p orbital along the axis of Vzz holds 0.57 electrons, and the two across it 0.57 each on average. These counts move charge from anions to cations, so they compare only between sites with like neighbours, and to about 0.03 electron. In our tests an imbalance of under 0.2 electron followed the gradient poorly."]}, "run_times": {"this_property": ["r²SCAN+rVV10 single point with electric field gradients (8 atoms, 144 k-points): 25 s on 4 vCPUs (AMD EPYC).", "r²SCAN+rVV10 single point (8 atoms, 144 k-points): 38 s on 4 vCPUs (AMD EPYC).", "Together these used 4.2 vCPU-minutes."]}}